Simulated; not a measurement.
{"formula": "YbFe(OH)2Cl2", "space_group": "Cm", "property": "magnetic ground state among collinear orders", "method": {"name": "r²SCAN+U+rVV10 (U = 2.5 eV on Fe)", "program": "dft", "known_error": "On oxides and halides with a U in our tests, it told rightly whether a magnet has a net moment or is an antiferromagnet in 158 of 184, missed measured ordered moments by 0.3 μB on average, and gave an order to 10 of 11 that really have none."}, "notes": ["The moments are spins alone, and a site's is that within a sphere whose radius is about 0.4 of its atom's shortest bond.", "A label such as O2 counts that element's sites, in the structure's order.", "The values with spin–orbit coupling rest on a further run, with no atom moved and the spins started along c. All the others leave it out.", "r²SCAN binds trivalent Yb too weakly, by about 0.6 eV for each Yb atom beyond its usual error, and divalent YbCl₂ by 0.4, in our tests against measurement.", "With a U, an order of the d orbitals can distort a crystal far more than it really does."], "caution": "Some of these results are doubtful; see the notes after them.", "values": {"magnetic_order": "ferromagnetic", "kind_of_order_is_decided_in_this_method": false, "net_moment_μB_per_formula_unit": 4.0, "magnetisation_T": 0.41, "site_moments_μB": {"Yb": 0.09, "Fe": 3.46, "O2": 0.03, "Cl2": 0.06}, "spin_polarisation_at_fermi_level_percent": -99, "whole_band_gap_of_the_insulating_spin_eV": 0.46, "with_spin_orbit": {"sizes_of_spin_moments_μB": {"Fe": 3.43}, "net_spin_moment_μB_per_formula_unit": 3.95}, "without_it_on_the_same_k_points": {"sizes_of_spin_moments_μB": {"Fe": 3.46}, "net_spin_moment_μB_per_formula_unit": 4.0}, "list_of_orders": [{"order": "parallel spins", "energy_meV_per_magnetic_atom": 0}, {"order": "spins opposed in none of the Fe–Fe pairs at 3.60 Å, none at 3.63 Å, none at 6.30 Å and all at 10.06 Å", "energy_meV_per_magnetic_atom": 1.5}, {"order": "spins opposed in all of the Fe–Fe pairs at 3.60 Å, half at 3.63 Å, none at 6.30 Å and none at 10.06 Å", "energy_meV_per_magnetic_atom": 3.4}, {"order": "spins opposed in none of the Fe–Fe pairs at 3.60 Å, half at 3.63 Å, all at 6.30 Å and all at 10.06 Å", "energy_meV_per_magnetic_atom": 3.9}]}, "structure": {"cell": {"a": 6.296, "b": 3.603, "c": 10.058, "beta": 90.37}, "sites": [["Yb", "2a", 0, 0, 0], ["Fe", "2a", 0.3328, 0, 0.5132], ["O", "2a", 0.667, 0, 0.9138], ["O", "2a", 0.6762, 0, 0.4436], ["H", "2a", 0.6673, 0, 0.8174], ["H", "2a", 0.6763, 0, 0.3473], ["Cl", "2a", 0.3345, 0, 0.1793], ["Cl", "2a", 0.9947, 0, 0.6698]], "relaxed_in": "r²SCAN+U+rVV10 (U = 2.5 eV on Fe)", "starting_structure": "a calculated one from the Open Quantum Materials Database"}, "ground_state": {"method": "r²SCAN+U+rVV10", "program": "dft", "energy_above_hull_meV_per_atom": 105}, "notes_on_the_results": {"notes": ["By their coarse meshes of k-points, the list's energies can be several meV off.", "The polarisation is averaged over about 0.1 eV, and is negative since it favours the minority spin.", "The crystal's relaxation began in space group P3m1 with 8 atoms in the primitive cell, and didn't keep that symmetry.", "The crystal's relaxation began from a learned potential's guess, far from the starting structure, from which it couldn't be completed.", "The lowest calculated mixture of competing phases rests on the fitted energy of Fe, with which that metal's compounds are usually off by 0.1 eV for each of its atoms, and seldom by over 0.3. Alloys and other metal-rich compounds of Fe are left out in r²SCAN+U+rVV10, and one of them might lower the mixture.", "The magnetic order is undecided, since the lowest states are too close to rank with confidence. One of them has opposed spins and no net moment, and the values are for another.", "This is the lowest state found from nine collinear starts. The list's distances and energies, per Fe, are from rougher runs with fewer k-points, on the structure relaxed from parallel spins. With the two compared states relaxed and with the full k-points, the best other state lies 1.5 meV per Fe higher. The list leaves out further states, from +4.2 up.", "The electrons with a U may settle in several states, and this is the lowest that a search found in this cell. The orbitals with a U have less symmetry than the starting structure, and the atoms were free to follow. A run that starts from free atoms' orbitals, with high parallel spins, ends instead in another metallic state. That lies 71 meV per atom above the lowest state that a search of the orbitals finds, with both on a starting guess that a learned potential had relaxed and DFT hadn't.", "It is a half-metal, with its gap in the majority spin. r²SCAN puts ytterbium's filled 4f states too high, which often closes a gap, and then makes its magnetic order and spin polarisation unreliable. In that functional the crystal's electrons nearly fill whole bands, so the real one may well be a semiconductor.", "Spin–orbit coupling takes the ground state's density of states at the Fermi level from 0.60 to 0.93 per eV per atom. So large a change may come from a sharp peak, and is then unreliable."]}}